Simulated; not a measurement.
{"formula": "SrGa2Se2S2", "space_group": "Cccm", "property": "electronic permittivity and Born charges", "method": {"name": "HSE06 perturbation theory, with the ions held, on the structure from r²SCAN+rVV10", "program": "dft", "known_error": "In our tests of HSE06 on 19 crystals without moments, the electronic permittivity was typically 2% from the measured one, and at worst 35% too low."}, "notes": ["The indices and the reflectance, at normal incidence, hold well below the gap and above the vibrations, and the polarisability is by Clausius and Mossotti's relation. A single permittivity is a mean over directions, and the single index and the reflectance follow from the mean electronic permittivity. The principal indices are listed lowest first, and the birefringence is their spread.", "Tensors have x along a and y in the plane of a and b, and a Born tensor is that of the atom at its site's listed position, with a row for each direction of the field.", "The structure's stability wasn't tested in HSE06.", "The remaining notes are on the crystal's structure and ground state.", "The gap in r²SCAN+rVV10 is typically 20 to 30% too narrow, by our tests."], "structure": {"cell": {"a": 6.145, "b": 10.638, "c": 10.711}, "sites": [["Sr", "4a", 0, 0, 0.25], ["Ga", "8l", 0.0061, 0.2637, 0], ["Se", "8k", 0.25, 0.25, 0.3296], ["S", "8l", 0.2292, 0.0873, 0]], "relaxed_in": "r²SCAN+rVV10", "starting_structure": "a calculated one, made by putting other elements into a structure from the Materials Project or the Crystallography Open Database and relaxing it with the learned potential PET-OMat"}, "values": {"electronic_permittivity": 5.18, "refractive_index": 2.28, "principal_refractive_indices": [2.124, 2.25, 2.445], "birefringence": 0.321, "reflectance_below_the_gap": 0.152, "electronic_polarisability_Å3_per_formula_unit": 24.3, "electronic_permittivity_tensor": [[5.98, 0, 0], [0, 4.51, 0], [0, 0, 5.06]], "born_charges_e": [{"site": "Sr", "mean": 2.59, "tensor": [[1.96, 0, 0], [0, 2.97, 0], [0, 0, 2.82]]}, {"site": "Ga", "mean": 2.57, "tensor": [[3.58, 0.21, 0], [0.02, 1.88, 0], [0, 0, 2.24]]}, {"site": "Se", "mean": -1.8, "tensor": [[-2.07, -0.28, 0], [-0.3, -1.33, 0], [0, 0, -2.02]]}, {"site": "S", "mean": -2.06, "tensor": [[-2.49, -0.16, 0], [-0.24, -2.04, 0], [0, 0, -1.64]]}]}, "ground_state": {"method": "r²SCAN+rVV10", "program": "dft", "energy_above_hull_meV_per_atom": 15, "magnetic_order": "none"}, "run_times": {"this_property": ["HSE06 single point (14 atoms, 18 k-points): 16 s on 16 vCPUs (AMD EPYC).", "HSE06 DFPT permittivity and Born charges with their ground state (14 atoms, 18 k-points, further k-points of its own for the field's response): 66 s on 32 vCPUs (AMD EPYC).", "Together these used 39 vCPU-minutes."]}}